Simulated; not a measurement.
{"formula": "Sr2Ca2Ga3", "space_group": "C2/m", "property": "plasma frequency and Fermi velocity", "method": {"name": "r²SCAN", "program": "The DFT code and BoltzTraP2 26.3.1", "known_error": "In our tests on 28 metals, its plasma frequencies missed the measured ones by 13% in the median and were mostly too high, most of all in the magnets Fe and FeSn, at 1.7 and 2.6 times the measured."}, "notes": ["BoltzTraP2 interpolated the bands from 700 irreducible k-points. The sums over the Fermi surface are at 300 K, without spin–orbit coupling. The plasma frequency is Drude's, unscreened. All electrons are taken to have one mean free path λ, which isn't calculated. Correlations that make electrons heavier are left out."], "caution": "The crystal's structure or ground state is in some doubt; see the notes after the results.", "structure": {"cell": {"a": 14.454, "b": 3.933, "c": 8.525, "beta": 117.65}, "sites": [["Sr", "4i", 0.3927, 0, 0.2015], ["Ca", "4i", 0.3324, 0, 0.7113], ["Ga", "2a", 0, 0, 0], ["Ga", "4i", 0.0838, 0, 0.4779]], "relaxed_in": "r²SCAN", "starting_structure": "a calculated one from the Alexandria database"}, "values": {"plasma_frequency_eV": 3.45, "rms_fermi_velocity_1e5_m_per_s": 4.81, "resistivity_times_mean_free_path_1e-16_ohm_m2": 22.6, "lowest_plasma_frequency_eV": 2.09, "highest_plasma_frequency_eV": 4.66, "resistivity_times_mean_free_path_along_best_axis_1e-16_ohm_m2": 14.2, "resistivity_times_mean_free_path_along_worst_axis_1e-16_ohm_m2": 48.8}, "ground_state": {"method": "r²SCAN", "program": "dft", "energy_above_hull_meV_per_atom": 82, "magnetic_order": "none"}, "notes_on_the_results": {"notes": ["The plasma frequency is 4.66 eV along b, 3.11 at 5° from c and 2.09 at 5° from the normal to the bc plane, with a root mean square of 3.45. On their own k-mesh, these sums have 0.60 states per eV and atom at the Fermi level.", "The resistivity times λ is 14.2 × 10⁻¹⁶ Ω m² along b, 23.8 at 5° from c and 48.8 at 5° from the normal to the bc plane, with a harmonic mean of 22.6.", "The remaining notes are on the crystal's structure and ground state.", "The crystal's relaxation moved far from the starting structure."]}, "run_times": {"this_property": ["r²SCAN single point with band energies, 5 runs (7 atoms, 200 k-points): from 10 s (bands at 264 k-points) to 15 s (bands at 700 k-points) on 16 vCPUs, summing to 58 s.", "BoltzTraP2, band interpolation and Boltzmann transport, 3 runs (7 atoms, 5 bands): from 4 s (111 irreducible k-points) to 6 s (700 irreducible k-points) on 4 vCPUs (Intel Xeon), summing to 14 s.", "Together these used 16 vCPU-minutes."]}}